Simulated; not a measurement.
{"formula": "LaPt3As", "space_group": "P4/nmm", "property": "optical response and colour of a metal", "method": {"name": "r²SCAN", "program": "dft", "known_error": "In our tests on 21 metals, its reflectance near 633 nm missed the measured one by 4 percentage points in the median, but by 19 to 28 in copper, TiN and AuAl₂, and in an earlier test by 38 in VN."}, "notes": ["The spectrum is that of independent particles, without local fields or spin–orbit coupling. The free electrons' damping isn't calculated, but taken as 0.1 eV. The transitions between bands are smeared by 0.1 eV, and their lifetimes, which would smooth peaks and dips, are left out.", "A reflectance is a flat surface's at normal incidence, and the colour is that of its mirror reflection in daylight. They and ε are means over polarisations. The film is free-standing and has that mean ε, and the sunlight is AM1.5G. The sphere is far smaller than the wavelength, and a value for a range is a mean over photon energy. The dip is the lowest clear local minimum from 390 to 750 nm, and its place is only rough.", "r²SCAN misplaces the f levels of La, so the transitions from or to them are unreliable.", "The lowest plasmon is taken as the first energy at which ε₁ rises through zero with an ε₂ under 2, or under 5 if that zero is sharp. The strongest peak of energy loss can lie far higher. Over 8 eV ε₁ often grazes zero, so the plasmon can be many eV wide, and another zero could have counted. Its energy hasn't been tested against measurement."], "structure": {"origin_choice": 2, "cell": {"a": 5.828, "c": 5.694}, "sites": [["La", "2a", 0.75, 0.25, 0], ["Pt", "2c", 0.25, 0.25, 0.1617], ["Pt", "4e", 0, 0, 0.5], ["As", "2c", 0.25, 0.25, 0.7415]], "relaxed_in": "r²SCAN", "starting_structure": "a calculated one, made by putting other elements into a structure from the Materials Project or the Crystallography Open Database and relaxing it with the learned potential PET-OMat"}, "values": {"unscreened_plasma_energy_of_free_electrons_eV": 3.72, "least_unscreened_plasma_energy_over_polarisations_eV": 3.48, "polarisation_of_plasmon_and_onset": "none, as they are those of the mean ε", "lowest_plasmon_eV": 12.79, "interband_onset_eV": null, "reflectance_percent": {"450 nm": 54, "550 nm": 47, "633 nm": 50, "650 nm": 49}, "permittivity_at_633_nm": {"ε1": 1.8, "ε2": 18}, "dip_in_reflectance": {"wavelength_nm": 550, "reflectance_percent": 47}, "interband_ε2": {"0.5 eV": 41, "0.75 eV": 35, "1 eV": 36, "1.25 eV": 33, "1.5 eV": 27, "2 eV": 17, "3 eV": 11, "5 eV": 7.7}, "colour_CIELAB": {"L*": 75, "a*": 2, "b*": -5, "C*": 6}, "sunlight_absorbed_by_an_opaque_piece_percent": 44, "daylight_through_a_10_nm_film_percent": 26, "width_of_hyperbolic_range_eV": 0.0, "absorption_of_a_small_sphere_in_water_um2_per_um3": {"400 to 700 nm": 16, "700 to 1350 nm": 5.3}, "mean_interband_ε2_from_800_to_2500_nm": 34}, "ground_state": {"method": "r²SCAN", "program": "dft", "energy_above_hull_meV_per_atom": 36, "magnetic_order": "none"}, "notes_on_the_results": {"notes": ["The free electrons' plasma energy is 3.72 eV (3.8 across c and 3.5 along c). The mean ε₁ first rises through zero at 0.69 eV, but with an ε₂ of 39 that is too damped to count as a plasmon. The lowest zero that is sharp, or has little loss, is the plasmon at 12.79 eV.", "Up to 8 eV, the mean ε₂ of the transitions between bands has a local peak of 21 at 2.5 eV. It is already over 1 at 0.3 eV, the lowest energy that is looked at, so no onset is given. A clear window, in which it stays under 1 just above the plasmon, is looked for only where the plasmon lies under 5 eV.", "At 633 nm, depending on the polarisation, it reflects 52% across c and 46% along c, a contrast of 6 points.", "The absorption of a small sphere of it in water has no strong, clear peak between 0.5 and 5 eV, but rises to 56 μm² per μm³ by 5 eV. The sphere's plasmon needs ε₁ near −3.5 and a small ε₂.", "From 6.33 eV to 7.25 eV, ε₁ is negative for one polarisation and positive for another, and that is the widest of several such stretches. But to count as hyperbolic it has to be larger in size than ε₂ in both, and no such range is 0.05 eV wide. Within that stretch it comes nearest at 7.00 eV, where ε is 0.68 + 6.2i across c and −1.5 + 7.8i along c."]}, "run_times": {"this_property": ["r²SCAN single point with independent-particle optics (10 atoms, 320 k-points, 80-point k-mesh for the optics, 193 bands, k·p interpolation between the k-points): 2.3 min on 4 vCPUs (AMD EPYC)."]}}